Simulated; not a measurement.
{"material": "Pm-3m TbZn(111) on Fm-3m Cu(111)", "family": "joints between two conductors", "design": {"substrate": "Cu", "film": "TbZn", "fit": 1}, "method": "One abrupt interface between two stoichiometric slabs in vacuum, at 0 K, with the film strained to the substrate. Indices are on the axes of each space group's standard setting. Each crystal was relaxed beforehand in r²SCAN+rVV10 in VASP. The learned potential PET-MAD ranked its faces and endings, and with D3 chose the arrangement, and but for magnetic metals and some other magnets set the film's thinning and inner displacements and each slab's far face, which DFT holds as they are. r²SCAN+rVV10 in our DFT code (PAW, 480 eV, dipole correction) relaxed up to 6 Å on each side of the interface, and the same atoms of each slab alone, for up to three pairs of endings. The values are those of the pair with the highest work of separation less the cost of its two cuts, which is the potential's less what the bare slabs gain in DFT.", "check_against_measurements": {"summary": "The works were compared with published values for 30 pairs. The 6 pairs of solid elements, whose values rest on estimated surface energies, were 0.27 J/m² off (root mean square), but the 24 of a metal on a carbide, nitride or boride, mostly measured as liquid drops and then raised by 28% (the median by which the solid metals' calculated surface energies exceed their liquids' measured surface tensions), were 1.3 J/m² too high on average, and their differences hardly beat predicting none (1.15 against 1.26 J/m²). The work functions of 41 faces, nearly all of elements, were 0.31 eV off, and 0.11 eV too low on average. Works between other compounds, and the distance, are unchecked. About a fifth of the library was added after this comparison: most of its magnets, ordered alloys and semimetals, every crystal of over 24 atoms, and those with Pr, Nd or a noble gas.", "properties": {"work of separation": {"bar": "missed, with an error in a change of 1.18 J/m², against a bar of 0.45 and 1.44 for predicting no change", "least_change_taken_as_resolved": "1.45 J/m²"}, "contact potential": {"bar": "missed, with an error in a change of 0.41 eV, against a bar of 0.30 and 0.82 for predicting no change", "least_change_taken_as_resolved": "0.45 eV"}}}, "warnings": ["The 4f electrons of Tb are held in the core, as for a trivalent atom, by pslibrary's PAW files with an added f projector that was set by agreement with VASP.", "Nothing tests how far the two crystals would react in time, or whether this interface could be grown. Other faces, endings or oxygen contents can give very different values."], "caution": "Some of these results are doubtful; see the notes after them.", "substrate": {"formula": "Cu", "space_group": "Fm-3m", "lattice_lengths_A": [3.569, 3.569, 3.569], "face": "(111)", "cells_in_the_ending": 1, "outer_planes_before_relaxing": "Cu, Cu at 2.1 Å", "bare_work_function_eV": 4.93}, "film": {"formula": "TbZn", "space_group": "Pm-3m", "lattice_lengths_A": [3.546, 3.546, 3.546], "face": "(111)", "cells_in_the_ending": 1, "outer_planes_before_relaxing": "Zn, Tb at 1.0 Å, Zn at 2.0 Å", "on_the_relaxed_bare_face": "each element's outermost atom lies at a depth of 0.0 Å for Zn and 0.7 Å for Tb", "note": "The lattice lengths are the unstrained crystal's, and the bare levels the strained film's.", "bare_work_function_eV": 3.8}, "fit": "1 cell of TbZn(111) on 4 of Cu(111), with [1-10] along [10-1], in 22.1 Å² and 36 atoms; the film is strained by +0.7% and +0.7% in the plane and −0.3% along its normal", "values": {"work_of_separation_J_per_m2": 2.9, "shortest_distance_across_A": 2.45, "contact_potential_eV": -1.12}, "standard_errors": {}, "definitions": {"work_of_separation_J_per_m2": "The energy to part the interface into two relaxed slabs, with the film still strained.", "shortest_distance_across_A": "The shortest distance between an atom of the substrate and one of the film.", "contact_potential_eV": "The film's work function less the substrate's, on the bare faces that join."}, "search": ["the learned potential PET-MAD, with D3's dispersion, relaxed 32 placings of 2 pairs of endings, and has a work of separation of 2.93 J/m² for this one", "TbZn ends, before relaxing and in one cell of its face, in Zn, Tb at 1.0 Å, Zn at 2.0 Å", "the potential has no spin, and was given Y in place of Tb"], "other_endings": ["in the same DFT with TbZn ending in Tb, Zn at 1.0 Å, Tb at 2.0 Å, which ranks 0.36 J/m² behind: contact potential −2.31 eV and work of separation 2.55 J/m², with a bare work function of 2.62 eV for TbZn and Tb–Cu nearest across (its joined cell's furthest atom, of Cu, moved 0.38 Å)"], "bonding": "shortest distance across 2.45 Å (Zn–Cu, the film's atom first); contacts within 1.17 times their covalent radii and 0.7 Å of both atoms' shortest: Zn–Cu 13.6 per nm² at 2.45–2.46 Å, Tb–Cu 27.2 per nm² at 2.94–3.62 Å", "structure": {"cell_A": [[5.048, 0.0, 0.0], [-2.524, 4.372, 0.0], [0.0, 0.0, 36.0]], "symbols": "Cu Cu Cu Cu Cu Cu Cu Cu Cu Cu Cu Cu Cu Cu Cu Cu Cu Cu Cu Cu Cu Cu Cu Cu Tb Zn Tb Zn Tb Zn Tb Zn Tb Zn Tb Zn", "substrate_atoms": 24, "positions_from_the_learned_potential_A": [[1.26, 0.72, 6.53], [-0.0, 1.45, 8.56], [0.0, 0.0, 10.59], [1.25, 0.73, 12.62], [-0.0, 1.44, 14.68], [0.01, 0.01, 17.09], [0.0, 2.91, 6.53], [-1.26, 3.64, 8.56], [-1.26, 2.19, 10.59], [-0.0, 2.92, 12.65], [-1.28, 3.66, 14.68], [-1.26, 2.19, 16.66], [3.79, 0.72, 6.53], [2.52, 1.45, 8.56], [2.53, 0.0, 10.59], [3.79, 0.73, 12.62], [2.52, 1.45, 14.61], [0.0, 4.36, 16.65], [2.52, 2.91, 6.53], [1.26, 3.64, 8.56], [1.27, 2.19, 10.59], [2.53, 2.92, 12.62], [1.28, 3.65, 14.68], [1.26, 2.19, 16.65], [2.51, 4.34, 29.47], [-0.01, 2.89, 28.6], [2.52, 1.43, 27.55], [2.52, 4.35, 26.52], [-0.01, 2.89, 25.49], [2.51, 1.43, 24.48], [2.51, 4.35, 23.46], [-0.01, 2.89, 22.38], [2.51, 1.43, 21.48], [2.51, 4.35, 20.28], [-0.01, 2.89, 19.19], [2.51, 1.44, 18.63]], "relaxed_positions_A": [[1.26, 0.72, 6.53], [-0.0, 1.45, 8.56], [0.0, 0.0, 10.59], [1.27, 0.72, 12.64], [0.02, 1.43, 14.7], [0.03, -0.02, 17.13], [0.0, 2.91, 6.53], [-1.26, 3.64, 8.56], [-1.26, 2.19, 10.59], [0.01, 2.91, 12.66], [-1.26, 3.64, 14.72], [-1.23, 2.17, 16.69], [3.79, 0.72, 6.53], [2.52, 1.45, 8.56], [2.53, 0.0, 10.59], [3.8, 0.72, 12.63], [2.54, 1.45, 14.65], [0.03, 4.35, 16.69], [2.52, 2.91, 6.53], [1.26, 3.64, 8.56], [1.27, 2.19, 10.59], [2.54, 2.92, 12.64], [1.3, 3.64, 14.7], [1.28, 2.17, 16.68], [2.52, 4.35, 29.46], [-0.0, 2.89, 28.6], [2.52, 1.43, 27.54], [2.53, 4.35, 26.52], [-0.0, 2.89, 25.48], [2.52, 1.44, 24.47], [2.53, 4.35, 23.46], [0.02, 2.88, 22.43], [2.53, 1.43, 21.52], [2.54, 4.34, 20.29], [0.02, 2.89, 19.26], [2.53, 1.44, 18.65]], "largest_force_eV_per_A": 0.017}, "notes_on_the_results": {"known_limit": "Where our DFT code holds a lanthanide's 4f shell in the core, it uses pslibrary's PAW files with an added f projector. That projector was set by agreement with VASP, so a repeat in VASP isn't wholly independent. "}, "run_times": ["structure search with the learned potential PET-MAD and D3 (36 atoms): 96 s on 16 vCPUs (AMD EPYC).", "r²SCAN+rVV10 relaxation of a slab in our DFT code, 5 runs (12 to 36 atoms): 22 to 87 s each on 16 vCPUs (AMD EPYC).", "r²SCAN+rVV10 single point of a slab in our DFT code, 5 runs (12 to 36 atoms): 18 to 100 s each on 16 vCPUs (AMD EPYC)."]}